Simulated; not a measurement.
{"formula": "C8H6Br2Cl2CuN4", "space_group": "P2_1/c", "property": "lattice thermal conductivity", "of": {"temperature_K": 300}, "method": {"name": "the phonons' Boltzmann equation with three-phonon, four-phonon and isotope scattering but none by spins, and wave-like tunnelling between branches, on forces from r²SCAN+rVV10", "program": "The DFT code, phono3py 4.13 and FourPhonon 1.3, with our own scripts for the force constants", "known_error": "In our tests near 300 K, some in PBEsol, crystals that were too anharmonic for this method or had imaginary modes came out at 0.3 to 4 times the measured value."}, "notes": ["The forces are those of the antiferromagnetic state that was calculated, at 0 K. Heat that the spins carry is left out, and so is their scattering of phonons. That scattering would lower the lattice's part, above all where the spins are disordered. In our test at 300 K, MnF₂, MnO and MnTe, and NiO and Fe₂O₃ with a U, came out at 0.7 to 1.4 times their measured conductivities, but Cr₂O₃ at 3.4 times.", "Wavevectors q are in the reciprocal axes of the conventional cell.", "The remaining notes are on the crystal's structure and ground state.", "r²SCAN binds monovalent Cu in halides too weakly against divalent Cu and the metal, by 0.3 to 0.5 eV for each Cu atom in our tests against measurement. So it makes the real CuCl, CuBr and CuI unstable, and halides with less Cu too stable.", "Without a U, the gap in r²SCAN+rVV10 of a compound with moments on an open d shell can be several times too narrow.", "r²SCAN+rVV10 can choose the wrong magnetic order, or give one to a crystal that really has none."], "caution": "Some of these results are doubtful; see the notes after them.", "structure": {"cell": {"a": 3.821, "b": 9.99, "c": 15.998, "beta": 97.86}, "sites": [["Cu", "2a", 0, 0, 0], ["C", "4e", 0.0057, 0.1236, 0.8322], ["C", "4e", 0.0133, 0.7279, 0.7257], ["C", "4e", 0.14, 0.7296, 0.0674], ["C", "4e", 0.1698, 0.6294, 0.1285], ["N", "4e", 0.0523, 0.6468, 0.5883], ["N", "4e", 0.1009, 0.6479, 0.206], ["H", "4e", 0.0434, 0.2114, 0.7105], ["H", "4e", 0.0695, 0.0225, 0.8152], ["H", "4e", 0.1867, 0.7117, 0.0032], ["Br", "4e", 0.435, 0.1324, 0.0882], ["Cl", "4e", 0.3026, 0.029, 0.6023]], "relaxed_in": "r²SCAN+rVV10", "starting_structure": "a measured one from the Crystallography Open Database"}, "values": {"conductivity_W_per_m_K": null}, "ground_state": {"method": "r²SCAN+rVV10", "program": "dft", "energy_above_hull_meV_per_atom": 286, "magnetic_order": "antiferromagnetic"}, "notes_on_the_results": {"notes": ["Those differ slightly, which adds to the error of any difference between the runs, and can by itself fail a check.", "The conductivity isn't settled, since the calculation gives its phonons a mean width of 19.7% of their frequencies, counting none as over 100%, which is too wide for the method, whose limit is 8%. That width may be the method's error, since the crystal has stiff bonds, with phonons up to 3206 cm⁻¹, and where such bonds swing, as in a molecular ion, this method can overstate four-phonon scattering. Without four-phonon scattering, whose calculated rates are unsure once they are so high, the mean width would be 2.6%. The fitted force constants give no imaginary phonon.", "Much of the heat would pass by tunnelling between modes, which this method overestimates in a crystal of weakly bound layers, chains or molecules. The solution itself came to 0.95 W/(m K), as a mean over directions. That and the figures below may be far off, and count as no values. In our tests, crystals that were too anharmonic mostly came out at 0.4 to 0.9 times their measured conductivities, but CuI at 4 times. The force constants were fitted to the forces in 36 randomly displaced supercells, with Born charges found by perturbation theory with PBEsol+U, on the crystal as relaxed in that, with a U of 7 eV on Cu.", "By direction, the solution came to 0.42 W/(m K) along a, 0.93 along b and 1.61 along c, and its principal values are 0.26, 0.93 and 1.67. The lowest lies 12° from the normal to b and c. The lowest isn't settled, since much of it is tunnelling between modes, which this method overestimates across weakly bound layers or chains. The middle principal value, 0.93, may be too high, since 91% of it is tunnelling between modes, which this method overestimates across weakly bound chains or molecules.", "The heat capacity is 1.52 MJ/(m³ K). In displacements as large as classical thermal motion's, the cubic forces are 12% of the harmonic ones. The strongest bonds set that figure, which says little of a loosely held atom. Over all the modes, most of which carry little heat, the phonons' widths are on average 19.7% of their frequencies, and would be 2.6% without four-phonon scattering. Four-phonon collisions make 50% of the scattering of those that carry the heat.", "Half of the heat is carried by phonons below 28 cm⁻¹, and nine tenths below 102, in a spectrum that reaches 3206 and whose widest gap runs from 1593 to 3175. Half is carried by free paths of over 2.2 nm, in modes that hold 0.79% of the heat capacity. Half is carried by phonons that are faster than 1.4 km/s, and half by those that live longer than 1.9 ps. These medians follow whichever modes still carry the heat, so more scattering can raise them.", "By frequency, in steps of 20 cm⁻¹ from zero, the shares of the heat are 13, 52, 14, 7, 2, 3, 2, 0 and 1%, with 5% above 180. By branch, counted from the lowest at each wavevector, the first 6 carry 18, 16, 24, 9, 3 and 2%, and the other 132 together 27%.", "These are the 8 modes with the largest shares of the heat on this mesh of 99 wavevectors, each with its number of equivalent wavevectors, its frequency, speed and lifetime, and their joint share: branch 3 at q = (1/11, 0, 0), ×2, 22 cm⁻¹, 2.6 km/s, 7.1 ps, 9.3%; branch 3 at q = (0, 1/3, 1/3), ×4, 28 cm⁻¹, 1.6 km/s, 4.2 ps, 5.0%; branch 1 at q = (1/11, 0, 0), ×2, 10 cm⁻¹, 1.2 km/s, 14 ps, 4.1%; branch 4 at q = (1/11, 0, −1/3), ×2, 28 cm⁻¹, 2.5 km/s, 3.4 ps, 3.9%; branch 1 at q = (1/11, 1/3, −1/3), ×4, 24 cm⁻¹, 1.9 km/s, 2.5 ps, 3.8%; branch 2 at q = (1/11, 0, 1/3), ×2, 20 cm⁻¹, 2.1 km/s, 4.5 ps, 3.1%; branch 3 at q = (1/11, 1/3, 0), ×4, 30 cm⁻¹, 1.5 km/s, 2.8 ps, 2.9%; branch 2 at q = (1/11, 0, −1/3), ×2, 20 cm⁻¹, 2.2 km/s, 2.9 ps, 2.8%. The modes nearest Γ also stand for the longer waves that the mesh misses, so their shares, and those of the lowest frequencies, depend on the mesh. The four-phonon rates are sampled at random, so the lifetime and share of a mode that is scattered mostly that way can be far off.", "It would be 26% higher without four-phonon scattering, the same with one isotope of each element, and the same by relaxation times. Tunnelling between modes gives 88% of it, or 0.84 W/(m K), which is left out of the shares of the heat above. Our own correction for the longest sound waves, which phono3py's mesh samples poorly, gives 2% of the conductivity. In grains of 100 nm, whose walls scatter every phonon, it is 0.95 W/(m K), or 100% as much. That includes 0.84 W/(m K) of tunnelling, which was calculated again with the walls' scattering added to the modes' widths. Of the heat in those grains, tunnelling aside, half is carried below 28 cm⁻¹ and nine tenths below 109, and the lowest three branches carry 56%. Tunnelling isn't calculated again for the mean values without four-phonon scattering and with one isotope of each element, but is held at 0.84 W/(m K).", "By the fitted force constants, the lowest optical mode at Γ is 22 cm⁻¹, moving the atoms mostly along a, with 38% of its kinetic energy on Br, 33% on Cu and 13% on C; and the lowest mode of the waves that double the cell, at q = (0, 0, 1/2), is 15 cm⁻¹, moving the atoms mostly along a, with 36% of its kinetic energy on Br, 21% on Cu, 18% on C, 12% on Cl and 11% on N. Under 40 cm⁻¹ the fit can be off by tens of cm⁻¹, and can hide a weak instability. A mode can be low because its atoms are heavy, so these shares needn't show which atom is held most loosely.", "At 300 K its phonons are strongly damped. Heat then also shifts their frequencies, which is left out, and can change the value by a third or more. The widths and the four-phonon share may be too high, and the conductivity too low, since the crystal has stiff bonds, with phonons up to 3206 cm⁻¹, and where such bonds swing, as in a molecular ion, this method can overstate four-phonon scattering. Hydrogen's zero-point motion is large, and its effect on the force constants is left out. In our test, r²SCAN gave LiH 1.5 times its measured conductivity, and NaH 3 times a pressed pellet's.", "In its harmonic spectrum, by frozen waves, a mode at Γ or on the zone's boundary is too soft, beside the calculation's noise, to be sure of its frequency or that it's real."]}, "run_times": {"this_property": ["Drawing of randomly displaced supercells: 12 s on 4 vCPUs (AMD EPYC).", "r²SCAN+rVV10 single point, 37 runs (spin-polarised): from 45 s (276 atoms, 2 k-points) to 5.2 min (460 atoms, 2 k-points) on 16 vCPUs, summing to 89 min.", "r²SCAN+rVV10 single point, 2 runs (460 atoms, 2×2×2 k-mesh, spin-polarised): 5.8 to 6.7 min each on 32 vCPUs (Intel Xeon).", "r²SCAN+rVV10 single point (276 atoms, 2 k-points, spin-polarised): 14 min on 16 vCPUs (Intel Xeon).", "PBEsol+U single point, 3 runs (92 atoms, spin-polarised): from 25 s (12 k-points) to 63 s (32 k-points) on 16 vCPUs (Intel Xeon), summing to 1.9 min.", "PBEsol+U search for the lowest filling of the orbitals (92 atoms, 4 k-points, spin-polarised, light settings): 37 s on 16 vCPUs (Intel Xeon).", "PBEsol+U relaxation, 2 runs (92 atoms, spin-polarised): 81 s (36 k-points, 2 steps) and 1.8 min (16 k-points, 11 steps) on 16 vCPUs (Intel Xeon).", "PBEsol+U single point with band energies, 2 runs (92 atoms, 36 k-points, spin-polarised): 1.9 min (bands at 31 k-points) and 2.8 min (bands at 57 k-points) on 16 vCPUs (Intel Xeon).", "PBEsol+U DFPT permittivity and Born charges with their ground state (92 atoms, 24 k-points, further k-points of its own for the field's response, spin-polarised): 7.4 min on 16 vCPUs (Intel Xeon).", "phono3py and FourPhonon, phonon Boltzmann transport with three-phonon scattering and randomly sampled four-phonon processes, after a fit of force constants to given forces (46 atoms, 99 three-phonon q-points): 25 min on 16 vCPUs (Intel Xeon).", "Together these used 46 vCPU-hours."]}}